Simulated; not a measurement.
{"formula": "NiSe2Cl", "space_group": "C2/m", "property": "relaxed structure and formation energy", "method": {"name": "r²SCAN+rVV10", "program": "dft", "known_error": "On layered crystals in our tests, it missed measured formation enthalpies by 0.08 eV per atom and volumes by 1.9% on average. Its competing phases and elements may have used any of our builds. Put on one zero, their energies agreed within 0.13 meV per atom in nine of ten, but about one magnetic run in fifty ended in another state."}, "notes": ["A learned potential took the relaxation's first steps, and DFT finished it. No distortion of lower symmetry was looked for, except any that an order of spins or orbitals brings, so the crystal may be unstable against one.", "The hull is built from a list of measured and predicted phases of these elements, in the same method. Most of those were relaxed by a learned potential and then loosely by DFT, which in a few left the potential's cell as it was.", "In our tests the cohesive energies of 22 transition metals missed by 0.4 eV per atom on average, and a compound carries its elements' errors in proportion.", "The states at the Fermi level are averaged over about 0.1 eV.", "A label such as Se1 counts that element's sites, in the structure's order.", "Our list of phases has no other structure of this formula, so none was compared."], "values": {"formation_energy_eV_per_atom": -0.454, "energy_above_hull_meV_per_atom": 99, "cohesive_energy_eV_per_atom": 3.36, "band_gap_eV": 0.0, "states_at_fermi_level_per_eV_per_atom": 0.14, "unenhanced_sommerfeld_coefficient_mJ_per_K2_per_mol_of_atoms": 0.32, "density_g_per_cm3": 5.25, "volume_Å3_per_atom": 19.94, "magnetic_order": "none", "dimensions_of_bonding": 2, "is_polar": false, "nearest_neighbours_Å": {"Ni–Cl": 2.24, "Ni–Se": 2.33, "Se–Se": 2.35}, "neighbours": {"Ni": "1 Cl at 2.24 Å and 5 Se (1 at 2.33, 2 at 2.37 and 2 at 2.42 Å) [NiClSe₅ octahedron, angles 83 to 97°]", "Se1": "3 Ni (1 at 2.33 and 2 at 2.37 Å)", "Se2": "1 Se at 2.35 Å and 2 Ni at 2.42 Å", "Cl": "1 Ni at 2.24 Å"}, "shortest_distances_of_other_pairs_Å": {"Ni–Ni": 3.53}, "lowest_mixture_of_other_formulas": [{"formula": "NiCl2", "space_group": "R-3m", "share_of_atoms": 0.375, "formation_energy_eV_per_atom": -1.129, "structure_is_from": "the Materials Project"}, {"formula": "NiSe2", "space_group": "Pa-3", "share_of_atoms": 0.375, "formation_energy_eV_per_atom": -0.346, "structure_is_from": "the Materials Project"}, {"formula": "Se", "share_of_atoms": 0.25}], "energy_above_that_mixture_meV_per_atom": 99}, "structure": {"cell": {"a": 12.326, "b": 3.556, "c": 8.727, "beta": 123.48}, "sites": [["Ni", "4i", 0.1195, 0, 0.3155], ["Se", "4i", 0.3459, 0, 0.4827], ["Se", "4i", 0.3895, 0, 0.88], ["Cl", "4i", 0.0925, 0, 0.7888]], "relaxed_in": "r²SCAN+rVV10", "before_relaxation": {"source": "a calculated one from the Open Quantum Materials Database", "space_group": "C2/m", "cell": {"a": 12.594, "b": 3.623, "c": 8.731, "beta": 122.94}, "sites": [["Ni", "4i", 0.1206, 0, 0.3157], ["Se", "4i", 0.3421, 0, 0.4819], ["Se", "4i", 0.391, 0, 0.8811], ["Cl", "4i", 0.086, 0, 0.7788]]}}, "notes_on_the_results": {"notes": ["Through its 5 Se and 1 Cl, Ni shares edges with 4 Ni.", "The strongest bonds, judged by their lengths, form layers, and the shortest contact between those is Se–Cl at 3.29 Å.", "The formation energy is relative to ferromagnetic fcc Ni, trigonal Se and Cl₂ molecules.", "No lower state came from starting with parallel or opposed spins.", "It has no gap, as the valence and conduction bands overlap, by at least 0.29 eV."]}, "run_times": {"relaxation_and_ground_state": ["The learned potential PET-OMat, first guess at the structure, which DFT may not use (8 atoms): 8 s on 4 vCPUs (AMD EPYC).", "r²SCAN+rVV10 single point, 4 runs (8 atoms): from 12 s (200 k-points, light settings) to 21 s (81 k-points, spin-polarised) on 4 vCPUs (Intel Xeon), summing to 62 s.", "r²SCAN+rVV10 single point, 7 runs (spin-polarised, light settings): from 7 s (8 atoms, 200 k-points) to 39 s (16 atoms, 120 k-points) on 16 vCPUs, summing to 1.7 min.", "r²SCAN+rVV10 relaxation, 2 runs (8 atoms): 10 s (240 k-points, 8 steps) and 11 s (540 k-points, 5 steps) on 16 vCPUs (AMD EPYC).", "r²SCAN+rVV10 single point with band energies, 3 runs (8 atoms, 300 k-points): from 13 s (bands at 377 k-points) to 22 s (bands at 1,350 k-points) on 16 vCPUs, summing to 49 s.", "Together these used 51 vCPU-minutes."]}}